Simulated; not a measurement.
{"formula": "Cs2RbH3", "space_group": "P-3m1", "property": "relaxed structure and formation energy", "method": {"name": "r²SCAN+rVV10", "program": "dft"}, "notes": ["A learned potential took the relaxation's first steps, and DFT finished it. No distortion of lower symmetry was looked for, except any that an order of spins or orbitals brings, so the crystal may be unstable against one.", "The hull is built from a list of measured and predicted phases of these elements, in the same method. Most of those were relaxed by a learned potential and then loosely by DFT, which in a few left the potential's cell as it was.", "The formation energy leaves out zero-point energy, which matters with so much hydrogen.", "A label such as H1 counts that element's sites, in the structure's order.", "The formation energy is relative to bcc Cs, bcc Rb and H₂ molecules.", "The gap in r²SCAN+rVV10 is typically 20 to 30% too narrow, by our tests."], "values": {"formation_energy_eV_per_atom": -0.285, "energy_above_hull_meV_per_atom": 8, "cohesive_energy_eV_per_atom": 1.85, "band_gap_eV": 2.67, "gap_is_direct": false, "least_direct_gap_eV": 2.7, "density_g_per_cm3": 3.34, "volume_Å3_per_atom": 29.4, "magnetic_order": "none", "dimensions_of_bonding": 3, "is_polar": false, "nearest_neighbours_Å": {"Rb–H": 3.0, "Cs–H": 3.12}, "neighbours": {"Cs": "6 H (3 at 3.12 and 3 at 3.14 Å) [CsH₆ octahedron]", "Rb": "6 H at 3.00 Å [RbH₆ octahedron]", "H1": "6 Cs at 3.12 Å", "H2": "3 Rb at 3.00 Å and 3 Cs at 3.14 Å"}, "lowest_mixture_of_other_formulas": [{"formula": "CsH", "space_group": "Pm-3m", "share_of_atoms": 0.667, "formation_energy_eV_per_atom": -0.3, "structure_is_from": "the Materials Project"}, {"formula": "RbH", "space_group": "Fm-3m", "share_of_atoms": 0.333, "formation_energy_eV_per_atom": -0.279, "structure_is_from": "the Materials Project"}], "energy_above_that_mixture_meV_per_atom": 8}, "structure": {"cell": {"a": 4.352, "c": 10.753}, "sites": [["Cs", "2d", "1/3", "2/3", 0.3277], ["Rb", "1a", 0, 0, 0], ["H", "1b", 0, 0, 0.5], ["H", "2d", "1/3", "2/3", 0.8471]], "relaxed_in": "r²SCAN+rVV10", "before_relaxation": {"source": "a calculated one from the Open Quantum Materials Database", "space_group": "P-3m1", "cell": {"a": 4.355, "c": 10.745}, "sites": [["Cs", "2d", "1/3", "2/3", 0.3283], ["Rb", "1a", 0, 0, 0], ["H", "1b", 0, 0, 0.5], ["H", "2d", "1/3", "2/3", 0.8457]]}}, "notes_on_the_results": {"notes": ["The CsH in the mixture lies 7 meV per atom below a measured form, which is in space group Fm-3m (COD 9008622).", "Another structure of this formula, one from Alexandria in space group I4/mmm, lies 4 meV per atom above the crystal, which counts as a tie, and its volume is about 2% larger.", "No moments survive from a start with parallel spins.", "The band gap is indirect, from A to L. The least direct gap lies at A."], "on_the_method": {"known_error": "On compounds with a large volume per atom in our tests, it missed measured formation enthalpies by 0.06 eV per atom and volumes by 1.7% on average. Its competing phases and elements may have used any of our builds. Put on one zero, their energies agreed within 0.13 meV per atom in nine of ten, but about one magnetic run in fifty ended in another state."}}, "run_times": {"relaxation_and_ground_state": ["The learned potential PET-MAD, first guess at the structure, which DFT may not use (6 atoms): 17 s on 4 vCPUs (AMD EPYC).", "r²SCAN+rVV10 single point, 2 runs (6 atoms): 7 s (243 k-points) and 20 s (81 k-points, spin-polarised) on 4 vCPUs (Intel Xeon).", "r²SCAN+rVV10 relaxation (6 atoms, 81 k-points, 4 steps): 7 s on 4 vCPUs (Intel Xeon).", "r²SCAN+rVV10 single point with band energies, 2 runs (6 atoms, 81 k-points): 5 s (bands at 11 k-points) and 28 s (bands at 59 k-points) on 4 vCPUs (Intel Xeon).", "Together these used 5.6 vCPU-minutes."]}}